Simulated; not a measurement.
{"formula": "Sr3P14", "space_group": "P2_1/c", "property": "point defect", "of": {"defect": "Ge on P's site", "site": ["P", "4e", 0.3796, 0.7079, 0.7287]}, "method": {"name": "HSE06 supercell at one k-point, with the atoms held where r²SCAN left them after a search in PBEsol, and corrected for its size", "program": "VASP 6.6.1, with our DFT code for the band gap and the permittivities, and pydefect 0.10.1 for the correction", "known_error": "Only two deep acceptors' levels were checked, which were 0.06 and 0.13 eV deeper than measured."}, "notes": ["Only the nearest neighbours are listed, so longer bonds may be left out.", "The remaining notes are on the crystal's structure and ground state.", "The gap in r²SCAN is typically 20 to 30% too narrow, by our tests."], "caution": "Some of these results are doubtful; see the notes after them.", "values": {"host_band_gap_eV": 2.54, "stable_charges": [1, -1], "transition_levels": [{"charges": "+1/-1", "above_valence_band_eV": 0.89, "below_conduction_band_eV": 1.65}]}, "structure": {"cell": {"a": 6.386, "b": 12.804, "c": 11.782, "beta": 122.72}, "sites": [["Sr", "2a", 0, 0, 0], ["Sr", "4e", 0.1954, 0.1578, 0.3872], ["P", "4e", 0.0273, 0.1472, 0.6461], ["P", "4e", 0.2454, 0.2273, 0.1376], ["P", "4e", 0.2526, 0.0021, 0.684], ["P", "4e", 0.2792, 0.0822, 0.859], ["P", "4e", 0.3796, 0.7079, 0.7287], ["P", "4e", 0.3888, 0.6758, 0.5485], ["P", "4e", 0.4266, 0.5516, 0.8186]], "relaxed_in": "r²SCAN", "starting_structure": "a calculated one from the Materials Project"}, "ground_state": {"method": "r²SCAN", "program": "our DFT code", "energy_above_hull_meV_per_atom": 3, "magnetic_order": "none"}, "notes_on_the_results": {"notes": ["Charges from +1 to −1 were calculated, in a supercell of 68 atoms whose images lie 11.8 Å apart. There, at one mean-value k-point, away from Γ, VASP relaxed ten defect structures with PBEsol, and then, with r²SCAN, the best at each charge that the defect held. A relaxation stops, often at its first step in the second functional, once it is predicted to gain under 4 meV more in the first or 8 meV in the second, and that gain is counted. One that runs out of steps may have up to 50 meV left. The size correction (after Kumagai and Oba) uses a static permittivity of 12.0 to 15.0 by axis. Of three sites it is on the one that is lowest at a charge of −1, by 0.02 and 0.56 eV in PBEsol. Its other charges were started only there, and on another site its levels may differ. Of the seven sites that P has, only three were calculated.", "VASP then ran HSE06 on four of the defect's structures and on the perfect cell, with the atoms held. Those are the states that were stable in r²SCAN or might become so, and the hybrid hasn't tested any other charge. The valence-band top is the perfect cell's highest level, moved by r²SCAN's step from its k-point to the true top, and the gap of 2.5 eV is HSE06's by our DFT code.", "As the Fermi level rises through the gap, the defect's charge goes from +1 to −1. (+1/−1) lies 0.89 eV above the valence-band top and 1.65 eV below the conduction-band bottom. It takes more than one electron at once (negative U), and there the charge 0 lies 0.35 eV higher.", "Counting from the valence-band top, the study from r²SCAN's energies, in the same gap, has (+1/−1) at 0.85 eV.", "At a charge of −1, it has 3 P at 2.38 to 2.41 Å, where P had 3 P at 2.20 Å, and lies 0.3 Å off the site. At a charge of +1, it has 3 P at 2.32 to 2.47 Å, where P had 3 P at 2.20 Å, and lies 0.7 Å off the site, and one P atom has moved 0.7 Å off its site.", "HSE06 often makes so wide a gap too narrow, by a few tenths of an eV or, in the widest, by over 2 eV, so levels may lie further from one edge or both than is given, and one just inside the true gap may be missed."]}, "run_times": {"this_property": ["Our DFT code, r²SCAN single point (34 atoms, 12 k-points): 18 s on 4 vCPUs (AMD EPYC).", "Our DFT code, HSE06 single point with band energies (34 atoms, 12 k-points, bands at 6 k-points): 5.8 min on 32 vCPUs (AMD EPYC).", "Our DFT code, r²SCAN single point with band energies (34 atoms, 45 k-points, bands at 4 k-points): 15 s on 16 vCPUs (AMD EPYC).", "Our DFT code, r²SCAN DFPT Γ-point phonons, permittivity and Born charges with their ground state (34 atoms, 24 k-points, further k-points of its own for the field's response): 5.3 min on 16 vCPUs (Intel Xeon).", "pydefect, finite-size charge corrections, 26 runs: 2 to 4 s each on 4 vCPUs (AMD EPYC), summing to 67 s.", "Its runs, timed or not, include those on the perfect crystal, and the semilocal search for the defect's structures."]}}